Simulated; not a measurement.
{"formula": "Tb2Mo3Si4", "space_group": "P2_1/c", "property": "electric field gradients and quadrupole couplings", "method": {"name": "r²SCAN", "program": "our DFT code", "known_error": "In our tests on 74 crystals, 83 quadrupole couplings of various elements lay typically 10% from the measured ones, and within 25% four times in five, though small ones can be far off."}, "notes": ["The gradients are for atoms at rest. Vzz is the tensor's principal value of largest size. A coupling is the size of eQVzz/h, for the isotope's tabulated quadrupole moment Q (Stone, IAEA, INDC(NDS)-0833, 2021). A site's number counts its element's sites in the structure's order.", "In our tests on five metals of lanthanides with 4f in the core, each relaxed in both codes, our DFT code's and VASP's gradients at atoms other than the lanthanide and Pt differed by up to a quarter, and small ones and their asymmetries by more.", "Any hyperfine field from the 4f moments of Tb is left out.", "The remaining notes are on the crystal's structure and ground state.", "Tb is calculated as trivalent, with its 4f electrons held in the core, so their moment and levels are left out. Its PAW file is pslibrary's, regenerated with an added f projector that was set by agreement with VASP."], "caution": "Some of these results are doubtful; see the notes after them.", "structure": {"cell": {"a": 6.855, "b": 6.917, "c": 6.747, "beta": 108.9}, "sites": [["Tb", "4e", 0.3091, 0.1695, 0.4376], ["Mo", "2a", 0, 0, 0], ["Mo", "4e", 0.2491, 0.6625, 0.2512], ["Si", "4e", 0.0057, 0.6313, 0.8726], ["Si", "4e", 0.4093, 0.5457, 0.6304]], "relaxed_in": "r²SCAN", "starting_structure": "a calculated one from the Materials Project"}, "values": {"sites": {"Tb": {"Vzz_1e21_V_per_m2": null}, "Mo1": {"Vzz_1e21_V_per_m2": 2.83, "asymmetry": 0.16, "Vzz_axis": "at 77° to its shortest bond (to Si)", "isotope": "95Mo", "quadrupole_coupling_size_MHz": 1.5, "highest_NQR_line_MHz": 0.449}, "Mo2": {"Vzz_1e21_V_per_m2": 4.03, "asymmetry": 0.33, "Vzz_axis": "at 47° to its shortest bond (to Si)", "isotope": "95Mo", "quadrupole_coupling_size_MHz": 2.15, "highest_NQR_line_MHz": 0.631}, "Si1": {"Vzz_1e21_V_per_m2": 2.16, "asymmetry": 0.48}, "Si2": {"Vzz_1e21_V_per_m2": 2.11, "asymmetry": 0.81}}}, "ground_state": {"method": "r²SCAN", "program": "our DFT code", "energy_above_hull_meV_per_atom": 0, "magnetic_order_without_4f_moments": "none"}, "notes_on_the_results": {"notes": ["In 10²¹ V/m², Vzz comes out as +7.55 (asymmetry 0.59) at Tb. That isn't given as a value, since the 4f electrons are frozen as a round shell, which leaves out their own gradient.", "By Löwdin's projections, Mo1's d orbitals hold 5.36 electrons, and dxy + dx²−y² − (dxz + dyz)/2 − dz² is +0.03, with z along the axis of Vzz; Mo2's d orbitals hold 5.49 electrons, and dxy + dx²−y² − (dxz + dyz)/2 − dz² is +0.03, with z along the axis of Vzz. These counts move charge from anions to cations, so they compare only between sites with like neighbours, and to about 0.03 electron. A positive imbalance makes Vzz more positive, but uneven p orbitals, which aren't counted, often outweigh it.", "At Si1 and Si2, a coarser mesh of k-points may change the gradient by up to a quarter, or by 0.04 × 10²¹ V/m² where it is small.", "Where the asymmetry is near 1, Vzz's sign and axis say little."]}, "run_times": {"this_property": ["Our DFT code, r²SCAN single point with electric field gradients, 2 runs (18 atoms): 21 s (336 k-points) and 33 s (640 k-points) on 16 vCPUs (AMD EPYC).", "Our DFT code, r²SCAN single point (18 atoms, 336 k-points): 26 s on 16 vCPUs (AMD EPYC).", "Together these used 21 vCPU-minutes."]}}